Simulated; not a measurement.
{"formula": "RuGa6", "space_group": "Cmcm", "property": "electric field gradients and quadrupole couplings", "method": {"name": "r²SCAN", "program": "dft", "known_error": "In our tests on 74 crystals, 83 quadrupole couplings of various elements lay typically 10% from the measured ones, and within 25% four times in five, though small ones can be far off."}, "notes": ["The gradients are for atoms at rest. Vzz is the tensor's principal value of largest size. A coupling is the size of eQVzz/h, for the isotope's tabulated quadrupole moment Q (Stone, IAEA, INDC(NDS)-0833, 2021). A site's number counts its element's sites in the structure's order."], "caution": "Some of these results are doubtful; see the notes after them.", "values": {"sites": {"Ru": {"Vzz_1e21_V_per_m2": -2.09, "asymmetry": 0.39, "isotope": "101Ru", "quadrupole_coupling_size_MHz": 23.2, "highest_NQR_line_MHz": 6.77}, "Ga1": {"Vzz_1e21_V_per_m2": 7.22, "asymmetry": 0.39, "Vzz_axis": "along b", "isotope": "69Ga", "quadrupole_coupling_size_MHz": 29.9, "highest_NQR_line_MHz": 15.3}, "Ga2": {"Vzz_1e21_V_per_m2": -5.96, "asymmetry": 0.59, "Vzz_axis": "towards a neighbouring Ru", "isotope": "69Ga", "quadrupole_coupling_size_MHz": 24.6, "highest_NQR_line_MHz": 13.0}, "Ga3": {"Vzz_1e21_V_per_m2": -12.9, "asymmetry": 0.47, "Vzz_axis": "at 17° to its shortest bond (to Ru)", "isotope": "69Ga", "quadrupole_coupling_size_MHz": 53.5, "highest_NQR_line_MHz": 27.7}}}, "structure": {"cell": {"a": 7.308, "b": 6.609, "c": 9.33}, "sites": [["Ru", "4c", 0, 0.035, 0.25], ["Ga", "8e", 0.183, 0, 0], ["Ga", "8f", 0, 0.3651, 0.1044], ["Ga", "8g", 0.1797, 0.7033, 0.25]], "relaxed_in": "r²SCAN", "starting_structure": "a calculated one from the Alexandria database"}, "ground_state": {"method": "r²SCAN", "program": "dft", "energy_above_hull_meV_per_atom": 119, "magnetic_order": "none"}, "notes_on_the_results": {"notes": ["By Löwdin's projections, Ga1's p orbital along the axis of Vzz holds 0.60 electrons, and the two across it 0.73 each on average; Ga2's p orbital along the axis of Vzz holds 0.71 electrons, and the two across it 0.61 each on average; Ga3's p orbital along the axis of Vzz holds 0.77 electrons, and the two across it 0.54 each on average. These counts move charge from anions to cations, so they compare only between sites with like neighbours, and to about 0.03 electron. In our tests such counts followed large changes of a gradient, but not always those of about 10%.", "At Ru, a coarser mesh of k-points may change the gradient by up to a quarter, or by 0.04 × 10²¹ V/m² where it is small."]}, "run_times": {"this_property": ["r²SCAN single point with electric field gradients, 2 runs (14 atoms): 13 s (400 k-points) and 22 s (980 k-points) on 16 vCPUs (Intel Xeon).", "r²SCAN single point (14 atoms, 400 k-points): 18 s on 16 vCPUs (Intel Xeon).", "Together these used 14 vCPU-minutes."]}}